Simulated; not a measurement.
{"formula": "Li3Sm3ZrSe8", "space_group": "R-3m", "property": "band gap", "method": {"name": "HSE06, without phonons or spin–orbit coupling", "program": "our DFT code", "known_error": "In our tests on six semiconductors with 4f electrons in the core, HSE06's gap was narrower than the measured one, mostly an edge of absorption, by 0.35 eV on average and by up to 0.6."}, "notes": ["Real 4f levels can lie within the gap, and absorb light below it.", "The remaining notes are on the crystal's structure and ground state.", "Sm is calculated as trivalent, with its 4f electrons held in the core, so their moment and levels are left out. Its PAW file is pslibrary's, regenerated with an added f projector that was set by agreement with VASP.", "Sm's empty 4f level may really lie below the conduction band, and narrow the gap."], "structure": {"cell": {"a": 8.158, "c": 19.246}, "sites": [["Li", "9d", 0.5, 0, 0.5], ["Sm", "9e", 0.5, 0, 0], ["Zr", "3a", 0, 0, 0], ["Se", "6c", 0, 0, 0.2467], ["Se", "18h", 0.1565, 0.8435, 0.0825]], "relaxed_in": "r²SCAN+rVV10", "starting_structure": "a calculated one from the Alexandria database"}, "values": {"band_gap_eV": 1.78, "gap_type": "direct", "valence_top_at": "Γ", "conduction_bottom_at": "Γ", "least_direct_gap_eV": 1.78}, "ground_state": {"method": "r²SCAN+rVV10", "program": "our DFT code", "energy_above_hull_meV_per_atom": 16, "band_gap_eV": 1.36, "magnetic_order_without_4f_moments": "none"}, "run_times": {"this_property": ["Our DFT code, HSE06 single point with band energies (15 atoms, 50 k-points, bands at 2 k-points): 83 s on 16 vCPUs (AMD EPYC)."]}}